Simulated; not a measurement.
{"formula": "Tl3CaPu2S6", "space_group": "C2/m", "property": "magnetic ground state among collinear orders", "method": {"name": "r²SCAN+rVV10", "program": "dft", "known_error": "On compounds of Ce, Yb and the actinides in our tests, it told rightly whether a magnet has a net moment or is an antiferromagnet in 29 of 41, and gave moments to 30 of 43 that have no magnetic order."}, "notes": ["The moments are spins alone, and a site's is that within a sphere whose radius is about 0.4 of its atom's shortest bond.", "A label such as S1 counts that element's sites, in the structure's order.", "The values with spin–orbit coupling rest on a further run, with no atom moved and the spins started along c. All the others leave it out. A small change in an actinide's spin doesn't show that the coupling matters little.", "A partly filled 5f shell has several states in r²SCAN, and a calculation can end in one that is up to 0.1 eV per atom above the lowest, with another gap and another ranking of the magnetic orders.", "The moments on plutonium are the spins alone, without the orbital moment, which opposes the spin and is usually as large or larger. The real moments on plutonium, and their order, may be quite different, or they may vanish. With five 5f electrons plutonium's real moment is about 1 μB at most, and with six it is zero, so a larger spin here doesn't mean a larger real moment.", "r²SCAN puts the filled 5f levels of plutonium too high and the empty ones too low, so the real gap may be much wider than r²SCAN's.", "With spin–orbit coupling a gap in r²SCAN+rVV10 is usually too narrow, so it needn't be nearer the real one than the gap without."], "caution": "Some of these results are doubtful; see the notes after them.", "structure": {"cell": {"a": 7.055, "b": 12.162, "c": 7.731, "beta": 107.45}, "sites": [["Tl", "2a", 0, 0, 0], ["Tl", "4g", 0, 0.3372, 0], ["Ca", "2d", 0, 0.5, 0.5], ["Pu", "4h", 0, 0.1669, 0.5], ["S", "4i", 0.2215, 0, 0.6966], ["S", "8j", 0.2402, 0.3274, 0.7035]], "relaxed_in": "r²SCAN+rVV10", "starting_structure": "a calculated one from the Alexandria database"}, "values": {"magnetic_order": "antiferromagnetic", "kind_of_order_is_decided_in_this_method": true, "net_moment_μB_per_formula_unit": 0.0, "site_moments_μB": {"Pu": [4.37, -4.37], "S1": [0.07, -0.07], "S2": [0.07, -0.07, 0.0]}, "with_spin_orbit": {"sizes_of_spin_moments_μB": {"Pu": 4.17}}, "without_it_on_the_same_k_points": {"sizes_of_spin_moments_μB": {"Pu": 4.37}}}, "ground_state": {"method": "r²SCAN+rVV10", "program": "dft", "energy_above_hull_meV_per_atom": 3}, "notes_on_the_results": {"notes": ["By their coarse meshes of k-points, the list's energies can be several meV off.", "Spins are opposed in 1/3 of the Pu–Pu pairs at 4.06 Å.", "This is the lowest state found from 11 collinear starts. The list's distances and energies, per Pu, are from rougher runs with fewer k-points, on the structure to which parallel spins first relaxed. With the two compared states relaxed and with the full k-points, this state lies 8.3 meV per Pu below parallel spins. The list leaves out further states, from +1.0 up.", "Parallel spins gain 16.9 meV per Pu in another structure, to which an opposed order led, and the comparison allows for that. Much of that gain may come from another filling of the f orbitals, and not from the atoms' moves.", "In its magnetic order, a distortion shifts atoms by up to 0.02 Å, which is averaged out in the structure that is given."]}}